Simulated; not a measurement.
{"formula": "Mn3Co", "space_group": "I4/mmm", "property": "optical response and colour of a metal", "method": {"name": "r²SCAN", "program": "dft", "known_error": "In our tests on 21 metals, its reflectance near 633 nm missed the measured one by 4 percentage points in the median, but by 19 to 28 in copper, TiN and AuAl₂, and in an earlier test by 38 in VN."}, "notes": ["The spectrum is that of independent particles, without local fields or spin–orbit coupling. The free electrons' damping isn't calculated, but taken as 0.1 eV. The transitions between bands are smeared by 0.1 eV, and their lifetimes, which would smooth peaks and dips, are left out.", "A reflectance is a flat surface's at normal incidence, and the colour is that of its mirror reflection in daylight. They and ε are means over polarisations. The film is free-standing and has that mean ε, and the sunlight is AM1.5G. The sphere is far smaller than the wavelength, and a value for a range is a mean over photon energy. The dip is the lowest clear local minimum from 390 to 750 nm, and its place is only rough.", "These are the figures of the magnetic order that is given, and can change much with that order. The plasma energy and colour can be far off if the moments are false.", "The lowest plasmon is taken as the first energy at which ε₁ rises through zero with an ε₂ under 2, or under 5 if that zero is sharp. The strongest peak of energy loss can lie far higher. Over 8 eV ε₁ often grazes zero, so the plasmon can be many eV wide, and another zero could have counted. Its energy hasn't been tested against measurement.", "The remaining notes are on the crystal's structure and ground state.", "r²SCAN puts the magnetic metals Cr, Fe and Co too low in energy beside many of their compounds, so one that has been made can seem unstable, most of all where that element is among its competing phases.", "r²SCAN can give a metal moments that are too large, or that the real one lacks, and can choose the wrong order.", "r²SCAN's large moments on Mn made several metals' volumes over 5% too large in our tests."], "caution": "The crystal's structure or ground state is in some doubt; see the notes after the results.", "values": {"unscreened_plasma_energy_of_free_electrons_eV": 3.0, "least_unscreened_plasma_energy_over_polarisations_eV": 2.09, "polarisation_of_plasmon_and_onset": "across c", "lowest_plasmon_eV": 14.53, "interband_onset_eV": null, "reflectance_percent": {"450 nm": 58, "550 nm": 54, "633 nm": 51, "650 nm": 51}, "permittivity_at_633_nm": {"ε1": 9.9, "ε2": 23}, "dip_in_reflectance": {"wavelength_nm": 660, "reflectance_percent": 51}, "interband_ε2": {"0.5 eV": 29, "0.75 eV": 29, "1 eV": 30, "1.25 eV": 29, "1.5 eV": 25, "2 eV": 24, "3 eV": 20, "5 eV": 7.1}, "colour_CIELAB": {"L*": 79, "a*": -1, "b*": -3, "C*": 3}, "sunlight_absorbed_by_an_opaque_piece_percent": 45, "daylight_through_a_10_nm_film_percent": 17, "width_of_hyperbolic_range_eV": 0.0, "absorption_of_a_small_sphere_in_water_um2_per_um3": {"400 to 700 nm": 10, "700 to 1350 nm": 4.3}, "mean_interband_ε2_from_800_to_2500_nm": 28}, "structure": {"cell": {"a": 4.038, "c": 12.724}, "sites": [["Mn", "4c", 0, 0.5, 0], ["Mn", "4d", 0, 0.5, 0.25], ["Mn", "4e", 0, 0, 0.1302], ["Co", "4e", 0, 0, 0.3769]], "relaxed_in": "r²SCAN", "starting_structure": "a calculated one from the Alexandria database"}, "ground_state": {"method": "r²SCAN", "program": "dft", "energy_above_hull_meV_per_atom": 71, "magnetic_order": "ferrimagnetic"}, "notes_on_the_results": {"notes": ["The DFT code found the electrons' ground state again for the spectrum, with its own PAW datasets, at the structure that an earlier build had relaxed. The spectrum's ε₁ includes, at each photon energy, the part from the empty bands above those that are summed, and from the atoms' cores where their datasets allow that.", "The free electrons' plasma energy is 3.00 eV (3.4 across c and 2.1 along c). The plasmon is given for light polarised across c, where the crystal conducts best. That polarisation's ε₁ first rises through zero at 0.69 eV, but with an ε₂ of 30 that is too damped to count as a plasmon. The lowest zero that is sharp, or has little loss, is the plasmon at 14.53 eV.", "For light polarised across c, the ε₂ of the transitions between bands is already over 1 at 0.3 eV, the lowest energy that is looked at, so no onset is given. A clear window, in which it stays under 1 just above the plasmon, is looked for only where the plasmon lies under 5 eV.", "At 633 nm, depending on the polarisation, it reflects 54% across c and 47% along c, a contrast of 7 points.", "The absorption of a small sphere of it in water has no strong, clear peak between 0.5 and 5 eV, but rises to 76 μm² per μm³ by 5 eV. The sphere's plasmon needs ε₁ near −3.5 and a small ε₂.", "From 0.39 eV to 0.69 eV, ε₁ is negative for one polarisation and positive for another, and that is the widest of several such stretches. But to count as hyperbolic it has to be larger in size than ε₂ in both, and no such range is 0.05 eV wide. Within that stretch it comes nearest at 0.50 eV, where ε is −25 + 41i across c and 18 + 27i along c.", "The remaining notes are on the crystal's structure and ground state.", "The crystal's relaxation moved far from the starting structure.", "Another structure of this formula, one from the Materials Project in space group Cmcm, lies 7 meV per atom below the crystal."]}, "run_times": {"this_property": ["r²SCAN single point with independent-particle optics (8 atoms, 864 k-points, 74 empty bands, k·p interpolation between the k-points, spin-polarised): 1.9 min on 16 vCPUs (Intel Xeon)."]}}